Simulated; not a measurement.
{"material": "amorphous SiO₂/largely crystalline HfO₂ with an oxide layer of 50% Mg and 50% Tm, at 3.6×10¹⁴ cations/cm²", "family": "thinner and thicker dipole layers between amorphous silica and largely crystalline hafnia", "design": {"dopant": "Mg", "codopant": "Tm", "share": 50, "cations": 4}, "added_cations_1e14_per_cm2": {"Mg": 1.81, "Tm": 1.81}, "method": "Learned potentials made this structure. NEP89 quenched the two films, and PET-MAD relaxed them, and then, with every mass set to 25 u, melted the middle of the stack at 5000 K, held it at 3200 K for 4.5 ps, cooled it to 1400 K in 9 ps and then to 100 K, and relaxed it. r²SCAN in our DFT code at 500 eV (PAW, Γ point, dipole correction) then relaxed it for up to 12 steps, towards 0.12 eV/Å. Atoms tagged 0 stayed where the potentials put them, and those tagged 2 moved as one body. The undoped stacks' and crystalline oxides' values were calculated beforehand in our DFT code, with the same PAW files. A threshold shift is the vacuum step of a blank, which is the same stack with a layer of HfO₂, less this stack's. The learned potential is poor for open 4f shells, so it melted Lu in place of Tm, and only the DFT relaxation tells the two apart. There Tm is trivalent, with its 4f electrons held in the core, so their levels are left out of the gap. The blank's layer has as many cations as this one. What HSE06 adds to the blank is taken from a blank with eight. No cell was tested for whether bonds still join the silica to the hafnia.", "check_against_measurements": "At this dose the method failed its check. With La, Al and Y, mean shifts from the blank were 0.165 V off, where predicting no shift gives 0.166, though the three came out in the measured order. From the stack with no layer, which wasn't the check's zero, they were 0.05 V off. The measured values were interpolated or scaled from other doses, and the other elements and quantities are unchecked at this one. Measured with Mg alone, in other stacks: −0.2 V (Ritzenthaler et al., ICICDT 2015) and −0.5 V (Sato et al., VLSI Symposium 2008), both at unknown doses. No measured shift was compared for Tm.", "limits": "There is no silicon channel, gate metal or fixed charge, and the layer was put at the interface by hand. The potentials have no explicit long-range electrostatics. PET-MAD's energies favour large dipoles more than r²SCAN's do, so it probably exaggerates differences between layers. The slab's free faces can set its gap. The melt's height is fixed by an assumed volume for each oxide, which the added thickness mostly repeats.", "note": "This is one small glass. Its step scatters from glass to glass by 0.6 to 1.2 V, depending on the layer, so only the mean of many is a prediction. A state's shares are as our DFT code divides it among the atoms, and another division would give other shares.", "caution": "Some of these results are doubtful; see the notes after them.", "zero_of_the_shifts": "The blank only adds HfO₂ to HfO₂, which should shift nothing, yet its vacuum step lies 0.21 ± 0.05 V from that of the stack with no layer, for an unknown cause. So the zero of these shifts is unsure by about that much, and those from the blank were mostly more negative than the measured ones.", "threshold_shift_of_all_cells_V": {"mean": -0.26, "standard_error": 0.084, "cells": 127, "mean_from_the_stack_with_no_layer": -0.047}, "r2SCAN": {"vacuum_step_hafnia_less_silica_eV": -1.3, "slab_gap_eV": 4.332, "highest_filled_state_shares": {"O": 0.95, "Si": 0.0, "Hf": 0.05, "Mg": 0.0, "Tm": 0.0}, "lowest_empty_state_shares": {"O": 0.4, "Si": 0.0, "Hf": 0.59, "Mg": 0.0, "Tm": 0.01}, "threshold_shift_V": -0.088, "largest_force_left_eV_per_angstrom": 0.109, "dopants": {"Mg": {"effective_coordination_number": 4.12, "oxygen_bond_angstrom": 2.043, "share_of_its_oxygens_on_Si": 0.56, "share_of_its_oxygens_on_Hf": 0.56}, "Tm": {"effective_coordination_number": 5.62, "oxygen_bond_angstrom": 2.256, "share_of_its_oxygens_on_Si": 0.5, "share_of_its_oxygens_on_Hf": 0.7}}, "Si_O_Si_bridges": 40, "oxygens_on_one_Si": 16, "O_O_bonds": 0}, "structure_from_the_learned_potentials": {"cell_angstrom": [10.5, 10.5, 27.0], "elements": "O O Si O Si O O O O O Si Si O O O O O O O Si O O Si O O O O O Si O O O O Si O Si O Si O O Si O O O Si O O O Si O Si Si Si Si Si O O O O O O O O O Si Si Si Si O Si O Si O O O Hf O O O O O O O Hf Hf O O O O O Hf Hf O O O O O O Hf Hf O O Hf O Hf O O Hf Hf O Hf Hf O O Hf O Hf O O Hf O O O O O O Hf O Hf O O Hf O O O Hf O Hf Hf O O Hf Hf O Mg O Tm Tm Mg O O O O", "tags": "111011001000011111000100110010101011101010011011010000000011000001111111212212121112222111212211112111111221122112221222212122221122111211222112111111111", "positions_angstrom": [[2.71, 3.088, 12.414], [10.238, 4.203, 9.361], [1.244, 0.698, 9.18], [2.556, 7.418, 8.561], [1.54, 2.036, 12.023], [8.245, 8.927, 13.551], [2.048, 0.667, 7.734], [3.734, 3.728, 5.8], [1.312, 9.637, 9.664], [0.396, 8.59, 7.517], [4.088, 7.032, 8.211], [5.14, 9.681, 6.682], [4.251, 5.845, 7.123], [4.541, 1.782, 14.634], [4.753, 7.985, 11.883], [6.16, 4.068, 15.651], [0.308, 7.236, 9.786], [0.801, 5.316, 11.581], [7.866, 5.01, 7.412], [4.957, 4.532, 6.485], [5.914, 10.472, 7.883], [8.163, 10.482, 9.249], [1.022, 4.642, 8.374], [4.654, 8.32, 7.421], [8.332, 2.037, 10.856], [6.38, 8.825, 10.015], [7.579, 8.41, 7.712], [7.849, 2.363, 8.151], [9.595, 8.041, 13.589], [9.134, 9.117, 5.64], [6.131, 10.046, 15.451], [1.551, 3.405, 7.462], [6.915, 4.352, 9.737], [1.189, 8.236, 8.865], [5.84, 1.565, 16.739], [10.222, 4.244, 10.969], [2.196, 7.454, 11.629], [7.139, 3.821, 8.231], [3.795, 5.56, 12.591], [9.204, 5.132, 5.268], [0.712, 6.936, 11.307], [6.347, 9.361, 5.606], [3.873, 10.435, 6.009], [2.226, 4.917, 9.385], [5.735, 7.532, 10.683], [7.524, 7.031, 5.525], [6.82, 6.494, 11.301], [1.122, 1.041, 13.228], [2.306, 0.413, 6.15], [1.864, 1.469, 10.507], [7.704, 5.474, 5.863], [7.001, 9.549, 8.707], [0.225, 5.644, 5.656], [2.143, 3.384, 5.921], [7.676, 8.526, 6.087], [5.615, 3.677, 7.702], [6.231, 4.824, 5.456], [2.024, 1.841, 5.417], [4.884, 6.695, 9.576], [10.259, 1.346, 9.005], [0.423, 7.21, 5.2], [0.58, 5.734, 7.25], [1.295, 9.807, 5.485], [1.266, 4.502, 5.092], [0.193, 8.676, 5.925], [3.528, 7.163, 12.527], [7.172, 4.94, 11.181], [8.663, 1.506, 9.346], [8.767, 4.702, 11.519], [2.642, 6.786, 15.194], [8.851, 3.979, 14.152], [5.984, 1.169, 15.118], [9.356, 6.986, 20.074], [1.296, 5.87, 15.007], [7.606, 9.739, 21.847], [5.859, 8.45, 21.468], [3.9, 0.389, 18.214], [2.361, 4.466, 19.884], [0.566, 8.499, 18.037], [4.11, 2.056, 21.906], [6.701, 8.385, 17.367], [4.147, 3.246, 17.867], [6.569, 6.817, 15.278], [9.363, 3.207, 21.472], [0.608, 0.622, 20.373], [5.864, 4.458, 19.887], [0.612, 2.056, 21.901], [4.125, 5.849, 18.299], [0.168, 0.631, 18.189], [8.927, 7.727, 16.959], [9.357, 8.451, 21.466], [9.325, 9.533, 17.86], [4.104, 9.74, 21.842], [7.608, 7.298, 21.894], [10.367, 2.108, 15.681], [0.097, 2.919, 11.843], [6.935, 5.529, 17.644], [4.267, 8.51, 17.481], [7.608, 5.867, 20.367], [7.924, 5.2, 15.534], [7.645, 0.221, 18.315], [2.039, 0.036, 16.164], [5.786, 10.107, 17.716], [8.008, 2.925, 17.773], [2.429, 9.275, 17.745], [4.105, 7.3, 21.893], [4.108, 4.495, 21.839], [2.604, 4.561, 17.659], [8.072, 2.766, 12.781], [0.604, 9.741, 21.838], [4.107, 5.869, 20.367], [7.652, 8.539, 15.428], [9.175, 10.12, 15.922], [7.612, 2.054, 21.908], [4.109, 0.622, 20.38], [0.61, 4.497, 21.835], [5.406, 6.815, 17.052], [5.862, 9.709, 19.889], [2.359, 6.988, 20.07], [5.863, 3.204, 21.474], [2.361, 1.736, 20.085], [0.999, 5.801, 18.173], [5.858, 6.982, 20.077], [0.34, 8.871, 14.197], [2.356, 9.712, 19.884], [9.36, 4.461, 19.884], [2.361, 3.208, 21.47], [5.861, 1.733, 20.092], [0.443, 0.24, 14.959], [2.067, 7.739, 16.35], [9.359, 1.737, 20.088], [7.61, 0.619, 20.381], [1.293, 3.08, 17.843], [6.525, 3.982, 12.344], [7.125, 1.606, 14.053], [2.357, 8.452, 21.463], [2.578, 3.588, 15.604], [6.186, 3.59, 17.718], [0.607, 5.871, 20.362], [7.613, 4.495, 21.842], [9.352, 9.712, 19.887], [9.953, 2.466, 17.618], [0.164, 6.775, 16.685], [0.609, 7.301, 21.889], [0.402, 3.987, 15.069], [3.203, 7.712, 14.002], [3.341, 1.783, 16.548], [4.188, 3.955, 14.218], [2.788, 4.619, 11.162], [9.984, 7.463, 12.156], [3.887, 5.875, 15.729], [9.156, 6.866, 14.674], [9.685, 4.887, 16.489]]}, "structure_after_r2SCAN": {"cell_angstrom": [10.5, 10.5, 27.0], "elements": "O O Si O Si O O O O O Si Si O O O O O O O Si O O Si O O O O O Si O O O O Si O Si O Si O O Si O O O Si O O O Si O Si Si Si Si Si O O O O O O O O O Si Si Si Si O Si O Si O O O Hf O O O O O O O Hf Hf O O O O O Hf Hf O O O O O O Hf Hf O O Hf O Hf O O Hf Hf O Hf Hf O O Hf O Hf O O Hf O O O O O O Hf O Hf O O Hf O O O Hf O Hf Hf O O Hf Hf O Mg O Tm Tm Mg O O O O", "tags": "111011001000011111000100110010101011101010011011010000000011000001111111212212121112222111212211112111111221122112221222212122221122111211222112111111111", "positions_angstrom": [[2.648, 3.092, 12.391], [10.24, 4.2, 9.353], [1.233, 0.691, 9.164], [2.556, 7.418, 8.561], [1.514, 2.019, 11.981], [8.434, 9.042, 13.451], [2.048, 0.667, 7.734], [3.734, 3.728, 5.8], [1.297, 9.635, 9.666], [0.396, 8.59, 7.517], [4.088, 7.032, 8.211], [5.14, 9.681, 6.682], [4.251, 5.845, 7.123], [4.568, 1.87, 14.473], [4.822, 8.033, 11.853], [6.117, 4.201, 15.559], [0.299, 7.193, 9.723], [0.785, 5.329, 11.587], [7.866, 5.01, 7.412], [4.957, 4.532, 6.485], [5.914, 10.472, 7.883], [8.177, 10.477, 9.223], [1.022, 4.642, 8.374], [4.654, 8.32, 7.421], [8.343, 2.047, 10.813], [6.402, 8.84, 10.013], [7.579, 8.41, 7.712], [7.849, 2.363, 8.151], [9.689, 8.022, 13.558], [9.134, 9.117, 5.64], [6.079, 10.092, 15.293], [1.551, 3.405, 7.462], [6.91, 4.356, 9.732], [1.189, 8.236, 8.865], [5.836, 1.638, 16.584], [10.222, 4.249, 10.96], [2.31, 7.397, 11.408], [7.139, 3.821, 8.231], [3.849, 5.608, 12.521], [9.204, 5.132, 5.268], [0.787, 6.93, 11.224], [6.347, 9.361, 5.606], [3.873, 10.435, 6.009], [2.219, 4.926, 9.387], [5.774, 7.537, 10.656], [7.524, 7.031, 5.525], [6.86, 6.509, 11.275], [1.083, 0.927, 13.097], [2.306, 0.413, 6.15], [1.854, 1.49, 10.461], [7.704, 5.474, 5.863], [7.001, 9.549, 8.707], [0.225, 5.644, 5.656], [2.143, 3.384, 5.921], [7.676, 8.526, 6.087], [5.615, 3.677, 7.702], [6.231, 4.824, 5.456], [2.024, 1.841, 5.417], [4.907, 6.702, 9.564], [10.259, 1.34, 8.961], [0.423, 7.21, 5.2], [0.58, 5.734, 7.25], [1.295, 9.807, 5.485], [1.266, 4.502, 5.092], [0.193, 8.676, 5.925], [3.569, 7.208, 12.415], [7.175, 4.946, 11.172], [8.67, 1.5, 9.321], [8.771, 4.716, 11.498], [2.739, 6.879, 15.043], [8.849, 3.955, 14.121], [5.977, 1.218, 14.975], [9.373, 7.074, 19.895], [1.4, 5.96, 14.851], [7.623, 9.826, 21.669], [5.876, 8.537, 21.289], [3.914, 0.465, 18.048], [2.377, 4.554, 19.706], [0.574, 8.602, 17.795], [4.127, 2.144, 21.728], [6.838, 8.529, 17.252], [4.133, 3.279, 17.753], [6.608, 6.915, 15.173], [9.379, 3.295, 21.294], [0.624, 0.71, 20.195], [5.881, 4.545, 19.709], [0.629, 2.144, 21.722], [4.155, 5.892, 18.103], [0.157, 0.667, 18.016], [8.982, 7.792, 16.625], [9.374, 8.538, 21.288], [9.281, 9.556, 17.687], [4.12, 9.828, 21.663], [7.624, 7.386, 21.716], [10.512, 2.157, 15.51], [0.07, 2.918, 11.836], [6.982, 5.647, 17.558], [4.376, 8.602, 17.406], [7.625, 5.955, 20.189], [8.02, 5.26, 15.474], [7.676, 0.384, 18.156], [2.082, 0.076, 16.022], [5.827, 10.208, 17.58], [8.024, 3.132, 17.417], [2.484, 9.332, 17.6], [4.122, 7.388, 21.715], [4.125, 4.583, 21.661], [2.575, 4.594, 17.556], [8.117, 2.775, 12.735], [0.62, 9.829, 21.66], [4.123, 5.957, 20.189], [7.622, 8.641, 15.233], [9.129, 10.299, 15.82], [7.629, 2.142, 21.73], [4.125, 0.71, 20.201], [0.626, 4.584, 21.657], [5.472, 6.914, 16.935], [5.879, 9.796, 19.711], [2.376, 7.076, 19.891], [5.879, 3.292, 21.296], [2.378, 1.824, 19.907], [1.039, 5.937, 18.008], [5.874, 7.07, 19.899], [0.351, 8.702, 14.476], [2.372, 9.8, 19.705], [9.377, 4.549, 19.706], [2.378, 3.296, 21.291], [5.878, 1.821, 19.914], [0.445, 0.244, 14.888], [2.248, 7.758, 16.284], [9.376, 1.824, 19.91], [7.626, 0.707, 20.202], [1.18, 3.2, 17.762], [6.532, 4.0, 12.342], [7.168, 1.602, 13.966], [2.374, 8.54, 21.285], [2.63, 3.7, 15.541], [6.16, 3.697, 17.577], [0.624, 5.959, 20.184], [7.629, 4.582, 21.664], [9.369, 9.799, 19.709], [9.93, 2.473, 17.424], [0.264, 6.903, 16.464], [0.625, 7.388, 21.711], [0.51, 4.06, 14.949], [3.149, 7.845, 13.824], [3.381, 1.834, 16.363], [4.323, 4.113, 14.165], [2.805, 4.61, 11.152], [10.216, 7.673, 12.105], [4.041, 6.02, 15.473], [9.107, 6.74, 14.372], [9.809, 5.007, 16.318]]}, "notes_on_the_results": {"known_limit": "Where our DFT code holds a lanthanide's 4f shell in the core, it uses pslibrary's PAW files with an added f projector. That projector was set by agreement with VASP, so a repeat in VASP isn't wholly independent. "}, "run_times": ["melt and quench of 2 cells with the learned potential PET-MAD, 64 runs (153 atoms): 1,889 to 3,567 s each on 4 vCPUs (AMD EPYC, Intel Xeon).", "r²SCAN relaxation in our DFT code, 128 runs (153 atoms): 100 to 646 s each on 16 vCPUs (AMD EPYC, Intel Xeon).", "HSE06 single point in our DFT code, 4 runs (153 atoms): 414 to 759 s each on 16 vCPUs (AMD EPYC)."]}